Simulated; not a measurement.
{"formula": "Ba2ScPaS6", "space_group": "P2_1/c", "property": "orbital make-up of the electronic states", "method": {"name": "r²SCAN+rVV10, with Löwdin's projections of the states", "program": "our DFT code", "known_error": "In our tests on 61 crystals, our DFT code and VASP agreed within 0.05 eV on a centre and 1 point on a share nine times in ten, but another choice of orbitals often changes a share by 10 to 60% of itself, and typically moves a centre by 0.1 eV, or by 0.3 for an early metal's d and 0.7 for a metal's p."}, "notes": ["Our DFT code projects the states on free atoms' orbitals, made orthogonal by Löwdin's method, and our own script averages over energy, so counts and shares are approximate.", "A shell's centre is the mean energy of the middle 80% of its filled states, over all its element's atoms, and its marks are the means around their 10% and 90% points. Its count includes its share of the bonds, so a formally empty shell has one too.", "Energies are from the valence-band top, and states are counted down to −12 eV, or −17 for Ba 5p, Sc 3d, Pa 6d and S 3p. A shell may have gaps between its marks, so its centre is a mean and needn't be a level. Weight in a distant band can pull a mark far out, and the centre too.", "In reality the 5f states of Pa are much changed by spin–orbit coupling and by correlation, which are left out, so their figures are only a rough guide.", "The shares of the highest filled and the lowest empty state are means over any states that are degenerate with them. Those within 0.3 eV can differ, since a flatter band nearby can outweigh that state.", "The rest of the states lies in shells that aren't named, such as most elements' outer s, or in no orbital, as between the atoms. Most metals' empty p shells aren't projected on, so their neighbours' counts and shares take in part of that weight.", "The empty d shell of Ba is projected on for the shares, and not for the counts.", "The d shells of Ba, Sc and Pa are wide enough to take in part of the neighbours' states, so their weight in the filled states can be too high.", "These states are calculated without spin–orbit coupling, which would split Ba 5p.", "The remaining notes are on the crystal's structure and ground state.", "Few compounds of Pa have been made, so a missing competing phase is likelier than usual.", "The gap in r²SCAN+rVV10 is typically 20 to 30% too narrow, by our tests.", "With spin–orbit coupling a gap in r²SCAN+rVV10 is usually too narrow, so it needn't be nearer the real one than the gap without."], "values": {"filled_shells": {"Ba 5p": {"electrons_per_atom": 6.0, "centre_eV": -11.86, "lower_mark_eV": -12.4, "upper_mark_eV": -10.8}, "Sc 3d": {"electrons_per_atom": 1.6, "centre_eV": null, "lower_mark_eV": null, "upper_mark_eV": -1.1}, "Pa 6d": {"electrons_per_atom": 2.9, "centre_eV": null, "lower_mark_eV": null, "upper_mark_eV": -1.5}, "Pa 5f": {"electrons_per_atom": 1.7, "centre_eV": -1.14, "lower_mark_eV": -3.0, "upper_mark_eV": -0.6}, "S 3p": {"electrons_per_atom": 4.8, "centre_eV": -1.62, "lower_mark_eV": -3.0, "upper_mark_eV": -0.4}}, "shares_within_0.3_eV_of_the_valence_band_top_percent": {"S 3p": 90, "Ba 5d": 4, "Pa 5f": 2, "Sc 3d": 1, "the rest": 3}, "shares_within_0.3_eV_of_the_conduction_band_bottom_percent": {"Pa 5f": 82, "Sc 3d": 10, "Ba 5d": 2, "S 3p": 2, "Pa 6d": 2, "the rest": 2}, "shares_of_the_highest_filled_state_percent": {"S 3p": 92, "Ba 5d": 4, "Sc 3d": 1, "Pa 6d": 1, "the rest": 2}, "shares_of_the_lowest_empty_state_percent": {"Pa 5f": 85, "Sc 3d": 11, "Ba 5d": 2, "the rest": 2}}, "structure": {"cell": {"a": 7.108, "b": 7.229, "c": 12.364, "beta": 124.91}, "sites": [["Ba", "4e", 0.2375, 0.0499, 0.7491], ["Sc", "2a", 0, 0, 0], ["Pa", "2d", 0.5, 0, 0.5], ["S", "4e", 0.1688, 0.2113, 0.4633], ["S", "4e", 0.2521, 0.7061, 0.4633], ["S", "4e", 0.3173, 0.0095, 0.2469]], "relaxed_in": "r²SCAN+rVV10", "starting_structure": "a calculated one from the Alexandria database"}, "ground_state": {"method": "r²SCAN+rVV10", "program": "our DFT code", "energy_above_hull_meV_per_atom": 0, "magnetic_order": "none"}, "notes_on_the_results": {"notes": ["Part of Sc 3d lies far down, among the s bands, which pull its lower mark down to −8.8 eV, and can pull its centre too, which comes out at −2.50 eV, so neither is given as a value.", "Part of Pa 6d lies far down, among the s bands, which pull its lower mark down to −11.7 eV, and can pull its centre too, which comes out at −4.19 eV, so neither is given as a value.", "The highest energy at which Ba 5p holds most of the states is −11.63 eV, with no empty range between that and the next filled states."]}, "run_times": {"this_property": ["Our DFT code, r²SCAN+rVV10 single point with density of states, 2 runs (20 atoms, 48 k-points, 384-point k-mesh for the density of states): 79 s to 2.2 min each on 16 vCPUs (Intel Xeon).", "Of these, the runs added for the analysis of the shells (methods run: r²SCAN+rVV10) used 21 vCPU-minutes.", "Of these, the runs added for the analysis of the band edges (methods run: r²SCAN+rVV10) used 35 vCPU-minutes.", "A calculation may also rest on runs that weren't added for it."]}}